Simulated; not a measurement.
{"formula": "La2PdAg", "space_group": "P2_1/m", "property": "plasma frequency and Fermi velocity", "method": {"name": "r²SCAN", "program": "The DFT code and BoltzTraP2 26.3.1", "known_error": "In our tests on 28 metals, its plasma frequencies missed the measured ones by 13% in the median and were mostly too high, most of all in the magnets Fe and FeSn, at 1.7 and 2.6 times the measured."}, "notes": ["BoltzTraP2 interpolated the bands from 5488 irreducible k-points. The sums over the Fermi surface are at 300 K, without spin–orbit coupling. The plasma frequency is Drude's, unscreened. All electrons are taken to have one mean free path λ, which isn't calculated. Correlations that make electrons heavier are left out."], "structure": {"cell": {"a": 6.114, "b": 4.773, "c": 8.022, "beta": 111.79}, "sites": [["La", "2e", 0.2194, 0.25, 0.433], ["La", "2e", 0.2411, 0.25, 0.925], ["Pd", "2e", 0.6597, 0.25, 0.2944], ["Ag", "2e", 0.6731, 0.25, 0.7918]], "relaxed_in": "r²SCAN", "starting_structure": "a calculated one from the Alexandria database"}, "values": {"plasma_frequency_eV": 3.78, "rms_fermi_velocity_1e5_m_per_s": 4.02, "resistivity_times_mean_free_path_1e-16_ohm_m2": 14.9, "lowest_plasma_frequency_eV": 3.48, "highest_plasma_frequency_eV": 4.12, "resistivity_times_mean_free_path_along_best_axis_1e-16_ohm_m2": 12.5, "resistivity_times_mean_free_path_along_worst_axis_1e-16_ohm_m2": 18.1}, "ground_state": {"method": "r²SCAN", "program": "dft", "energy_above_hull_meV_per_atom": 17, "magnetic_order": "none"}, "notes_on_the_results": {"notes": ["The plasma frequency is 4.12 eV along b, 3.72 at 13° from a and 3.48 at 13° from the normal to the ab plane, with a root mean square of 3.78. On their own k-mesh, these sums have 0.92 states per eV and atom at the Fermi level.", "The resistivity times λ is 12.5 × 10⁻¹⁶ Ω m² along b, 15.1 along a and 18.1 normal to the ab plane, with a harmonic mean of 14.9.", "The remaining notes are on the crystal's structure and ground state.", "Another structure of this formula, one built by analogy with a form of La₂CoAg, in space group P2_1/m too but with its atoms arranged differently, lies 10 meV per atom below the crystal."]}, "run_times": {"this_property": ["r²SCAN single point with band energies, 13 runs (8 atoms, 210 k-points): from 10 s (bands at 99 k-points) to 1.9 min (bands at 970 k-points) on 16 vCPUs, summing to 7.9 min.", "BoltzTraP2, band interpolation and Boltzmann transport, 4 runs (8 atoms, 6 bands): from 4 s (99 irreducible k-points) to 20 s (1,940 irreducible k-points) on 4 vCPUs (AMD EPYC), summing to 35 s.", "BoltzTraP2, band interpolation and Boltzmann transport (8 atoms, 6 bands, 5,488 irreducible k-points): 62 s on 32 vCPUs (AMD EPYC).", "Together these used 2.7 vCPU-hours."]}}